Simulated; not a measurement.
{"formula": "Ga3Ge", "space_group": "I4/mmm", "property": "optical response and colour of a metal", "method": {"name": "r²SCAN", "program": "dft", "known_error": "In our tests on 21 metals, its reflectance near 633 nm missed the measured one by 4 percentage points in the median, but by 19 to 28 in copper, TiN and AuAl₂, and in an earlier test by 38 in VN."}, "notes": ["The spectrum is that of independent particles, without local fields or spin–orbit coupling. The free electrons' damping isn't calculated, but taken as 0.1 eV. The transitions between bands are smeared by 0.1 eV, and their lifetimes, which would smooth peaks and dips, are left out.", "A reflectance is a flat surface's at normal incidence, and the colour is that of its mirror reflection in daylight. They and ε are means over polarisations. The film is free-standing and has that mean ε, and the sunlight is AM1.5G. The sphere is far smaller than the wavelength, and a value for a range is a mean over photon energy. The dip is the lowest clear local minimum from 390 to 750 nm, and its place is only rough.", "The lowest plasmon is taken as the first energy at which ε₁ rises through zero with an ε₂ under 2, or under 5 if that zero is sharp. The strongest peak of energy loss can lie far higher. Over 8 eV ε₁ often grazes zero, so the plasmon can be many eV wide, and another zero could have counted. Its energy hasn't been tested against measurement."], "structure": {"cell": {"a": 3.876, "c": 9.743}, "sites": [["Ga", "2a", 0, 0, 0], ["Ga", "4d", 0, 0.5, 0.25], ["Ge", "2b", 0, 0, 0.5]], "relaxed_in": "r²SCAN", "starting_structure": "a calculated one from the Alexandria database"}, "values": {"unscreened_plasma_energy_of_free_electrons_eV": 11.29, "least_unscreened_plasma_energy_over_polarisations_eV": 11.2, "polarisation_of_plasmon_and_onset": "none, as they are those of the mean ε", "lowest_plasmon_eV": 14.28, "interband_onset_eV": null, "reflectance_percent": {"450 nm": 89, "550 nm": 89, "633 nm": 86, "650 nm": 86}, "permittivity_at_633_nm": {"ε1": -51, "ε2": 37}, "dip_in_reflectance": {"wavelength_nm": 670, "reflectance_percent": 86}, "interband_ε2": {"0.5 eV": 90, "0.75 eV": 72, "1 eV": 56, "1.25 eV": 52, "1.5 eV": 48, "2 eV": 34, "3 eV": 7.9, "5 eV": 1.7}, "plasmonic_quality_−ε1/ε2_at_633_nm": 1.4, "colour_CIELAB": {"L*": 95, "a*": -1, "b*": -1, "C*": 1}, "sunlight_absorbed_by_an_opaque_piece_percent": 11, "daylight_through_a_10_nm_film_percent": 7, "width_of_hyperbolic_range_eV": 0.0, "absorption_of_a_small_sphere_in_water_um2_per_um3": {"400 to 700 nm": 3.0, "700 to 1350 nm": 1.0}, "mean_interband_ε2_from_800_to_2500_nm": 62}, "ground_state": {"method": "r²SCAN", "program": "dft", "energy_above_hull_meV_per_atom": 237, "magnetic_order": "none"}, "notes_on_the_results": {"notes": ["The free electrons' plasma energy is 11.29 eV (11.2 across c and 11.5 along c). With the transitions between bands, the lowest plasmon lies at 14.28 eV, where the mean ε₁ rises through zero and ε₂, with the free electrons' part, is 0.10.", "The mean ε₂ of the transitions between bands is already over 1 at 0.3 eV, the lowest energy that is looked at, so no onset is given. A clear window, in which it stays under 1 just above the plasmon, is looked for only where the plasmon lies under 5 eV.", "The absorption of a small sphere of it in water has no strong, clear peak between 0.5 and 5 eV, but rises to 26 μm² per μm³ by 5 eV. The sphere's plasmon needs ε₁ near −3.5 and a small ε₂."]}, "run_times": {"this_property": ["r²SCAN single point with independent-particle optics (4 atoms, 864 k-points, 51 bands, k·p interpolation between the k-points): 70 s on 4 vCPUs (Intel Xeon)."]}}